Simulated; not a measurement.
{"material": "amorphous Y₀.₈B₀.₂O₁.₅ on 4H-SiC", "family": "amorphous insulators on GaN and silicon carbide", "design": {"channel": "4H-SiC", "host": "Y", "guest": "B", "share": 0.2, "nitrogen": 0}, "what": "one periodic stack of amorphous Y₀.₈B₀.₂O₁.₅ and 4H-SiC(0001), with two interfaces", "formula": "Y32B8C120H24O72Si120", "method": "Quenched from the melt with the learned potential PET-MAD, and partly relaxed in r²SCAN with the channel's inner planes held. The barriers use this stack's line-up, HSE06 edges for the channel, and dielectric-dependent PBE0 edges for the vibrating glass. The channel is two mirrored halves, whose backs are capped with hydrogen and face each other across a gap.", "check_against_measurements": {"summary": "Barriers for holes were compared with 18 photoemission values from three groups, mostly of simple oxides on GaN. A change of insulator within one group's values was 0.63 eV off, against 1.03 eV for predicting no change, but among the metal oxides alone it was hardly better than predicting no change. Barriers for electrons failed the same check (1.6 eV off, no better than no change), and oxynitrides, the interface's own dipole and the other properties are unchecked.", "properties": {"barrier for holes": {"bar": "missed, with an error in a change of 0.63 eV, where 0.5 was allowed and predicting no change gives 1.03", "least_change_taken_as_resolved": "0.65 eV"}}, "failed": {"barrier for electrons": "an error in a change of 1.63 eV, against a bar of 0.50 and 1.60 for predicting no change"}}, "known_limit": "Against 12 measured cases on GaN and SiC, ten of this method's conduction edges were within about 0.8 eV, as often high as low. MgO's was about 3 eV too low, and that of an oxide of Al and Ti 1.5 eV too high. So a change in the barrier for electrons between insulators was no better than predicting none.", "caveats": ["By our own rule, a cell is partly crystallised if its cations' strongest Bragg peak is over half a perfect crystal's. Glassy ones have 0.15 to 0.4 of it, and some lie between.", "The hybrid's gaps of these glasses can miss those of real films by about 2 eV either way. Silica's is 9.9 eV against a measured 8.9 (Afanas'ev and Stesmans, 2000), and MgO's barriers on GaN are 2.3 eV for holes and 0.1 for electrons, against a measured 1.2 and 2.8 (Supardan and colleagues, 2019)."], "quench_ps": 13.8, "partly_crystallised": false, "strongest_bragg_peak_of_the_cations": 0.21, "barriers_ev": {"electrons": 0.309, "holes": 2.652}, "r2scan_gap_at_one_k_point_ev": 2.447, "largest_force_left_ev_angstrom": 0.055, "structure_from_learned_potential": {"lattice_angstrom": [[9.228, 5.328, 0.0], [-9.228, 5.328, 0.0], [0.0, 0.0, 45.416]], "sites_fractional": [["Si", 0.9975, 0.4981, 0.6033], ["Si", 0.164, 0.8345, 0.6059], ["Si", 0.0022, 0.0034, 0.6038], ["Si", 0.1659, 0.336, 0.6034], ["Si", 0.3303, 0.6683, 0.6042], ["Si", 0.3307, 0.1703, 0.6038], ["Si", 0.5032, 0.5029, 0.6036], ["Si", 0.6688, 0.8357, 0.604], ["Si", 0.4906, 0.9968, 0.6037], ["Si", 0.6646, 0.3317, 0.6044], ["Si", 0.8329, 0.6668, 0.6046], ["Si", 0.8383, 0.1664, 0.604], ["C", 0.1643, 0.6676, 0.5903], ["C", 0.3284, 0.0011, 0.5899], ["C", 0.1656, 0.1694, 0.5893], ["C", 0.3344, 0.5028, 0.5903], ["C", 0.4991, 0.8336, 0.5905], ["C", 0.5008, 0.3344, 0.5899], ["C", 0.6686, 0.6692, 0.5898], ["C", 0.8344, 0.9999, 0.5896], ["C", 0.6654, 0.1647, 0.5913], ["C", 0.8305, 0.4991, 0.5904], ["C", 0.9986, 0.8337, 0.5907], ["C", 0.9997, 0.3341, 0.5891], ["Si", 0.1663, 0.6671, 0.5485], ["Si", 0.332, 1.0, 0.5484], ["Si", 0.1663, 0.167, 0.548], ["Si", 0.3335, 0.5006, 0.5484], ["Si", 0.4998, 0.8332, 0.5484], ["Si", 0.5003, 0.3334, 0.5482], ["Si", 0.6673, 0.6673, 0.5482], ["Si", 0.8335, 0.9998, 0.5481], ["Si", 0.6663, 0.1663, 0.5487], ["Si", 0.8325, 0.4998, 0.5484], ["Si", 0.9998, 0.8333, 0.5487], ["Si", 0.9999, 0.3333, 0.5479], ["C", 0.1667, 0.5, 0.5342], ["C", 0.3333, 0.8333, 0.5342], ["C", 0.1667, 1.0, 0.5342], ["C", 0.3333, 0.3333, 0.5342], ["C", 0.5, 0.6667, 0.5342], ["C", 0.5, 0.1667, 0.5342], ["C", 0.6667, 0.5, 0.5342], ["C", 0.8333, 0.8333, 0.5342], ["C", 0.6667, 1.0, 0.5342], ["C", 0.8333, 0.3333, 0.5342], ["C", 0.0, 0.6667, 0.5342], ["C", 0.0, 0.1667, 0.5342], ["Si", 0.1667, 0.5, 0.4925], ["Si", 0.3333, 0.8333, 0.4925], ["Si", 0.1667, 1.0, 0.4925], ["Si", 0.3333, 0.3333, 0.4925], ["Si", 0.5, 0.6667, 0.4925], ["Si", 0.5, 0.1667, 0.4925], ["Si", 0.6667, 0.5, 0.4925], ["Si", 0.8333, 0.8333, 0.4925], ["Si", 0.6667, 1.0, 0.4925], ["Si", 0.8333, 0.3333, 0.4925], ["Si", 0.0, 0.6667, 0.4925], ["Si", 0.0, 0.1667, 0.4925], ["C", 0.1667, 0.6667, 0.4786], ["C", 0.3333, 0.0, 0.4786], ["C", 0.1667, 0.1667, 0.4786], ["C", 0.3333, 0.5, 0.4786], ["C", 0.5, 0.8333, 0.4786], ["C", 0.5, 0.3333, 0.4786], ["C", 0.6667, 0.6667, 0.4786], ["C", 0.8333, 0.0, 0.4786], ["C", 0.6667, 0.1667, 0.4786], ["C", 0.8333, 0.5, 0.4786], ["C", 0.0, 0.8333, 0.4786], ["C", 0.0, 0.3333, 0.4786], ["Si", 0.1667, 0.6667, 0.4371], ["Si", 0.3333, 0.0, 0.4371], ["Si", 0.1667, 0.1667, 0.4371], ["Si", 0.3333, 0.5, 0.4371], ["Si", 0.5, 0.8333, 0.4371], ["Si", 0.5, 0.3333, 0.4371], ["Si", 0.6667, 0.6667, 0.4371], ["Si", 0.8333, 0.0, 0.4371], ["Si", 0.6667, 0.1667, 0.4371], ["Si", 0.8333, 0.5, 0.4371], ["Si", 0.0, 0.8333, 0.4371], ["Si", 0.0, 0.3333, 0.4371], ["C", 1.0, 0.5, 0.4233], ["C", 0.1667, 0.8333, 0.4233], ["C", 0.0, 0.0, 0.4233], ["C", 0.1667, 0.3333, 0.4233], ["C", 0.3333, 0.6667, 0.4233], ["C", 0.3333, 0.1667, 0.4233], ["C", 0.5, 0.5, 0.4233], ["C", 0.6667, 0.8333, 0.4233], ["C", 0.5, 1.0, 0.4233], ["C", 0.6667, 0.3333, 0.4233], ["C", 0.8333, 0.6667, 0.4233], ["C", 0.8333, 0.1667, 0.4233], ["Si", 1.0, 0.5, 0.3816], ["Si", 0.1667, 0.8333, 0.3816], ["Si", 0.0, 0.0, 0.3816], ["Si", 0.1667, 0.3333, 0.3816], ["Si", 0.3333, 0.6667, 0.3816], ["Si", 0.3333, 0.1667, 0.3816], ["Si", 0.5, 0.5, 0.3816], ["Si", 0.6667, 0.8333, 0.3816], ["Si", 0.5, 1.0, 0.3816], ["Si", 0.6667, 0.3333, 0.3816], ["Si", 0.8333, 0.6667, 0.3816], ["Si", 0.8333, 0.1667, 0.3816], ["C", 0.1667, 0.6667, 0.3678], ["C", 0.3333, 0.0, 0.3678], ["C", 0.1667, 0.1667, 0.3678], ["C", 0.3333, 0.5, 0.3678], ["C", 0.5, 0.8333, 0.3678], ["C", 0.5, 0.3333, 0.3678], ["C", 0.6667, 0.6667, 0.3678], ["C", 0.8333, 0.0, 0.3678], ["C", 0.6667, 0.1667, 0.3678], ["C", 0.8333, 0.5, 0.3678], ["C", 0.0, 0.8333, 0.3678], ["C", 0.0, 0.3333, 0.3678], ["H", 0.1667, 0.6667, 0.3442], ["H", 0.3333, 0.0, 0.3442], ["H", 0.1667, 0.1667, 0.3442], ["H", 0.3333, 0.5, 0.3442], ["H", 0.5, 0.8333, 0.3442], ["H", 0.5, 0.3333, 0.3442], ["H", 0.6667, 0.6667, 0.3442], ["H", 0.8333, 0.0, 0.3442], ["H", 0.6667, 0.1667, 0.3442], ["H", 0.8333, 0.5, 0.3442], ["H", 0.0, 0.8333, 0.3442], ["H", 0.0, 0.3333, 0.3442], ["Si", 0.0034, 0.5021, 0.9995], ["Si", 0.1724, 0.8389, 0.0034], ["Si", 0.0062, 0.0035, 0.9998], ["Si", 0.1718, 0.3334, 0.9996], ["Si", 0.3314, 0.6648, 0.9994], ["Si", 0.3378, 0.1661, 0.0039], ["Si", 0.504, 0.5034, 0.9976], ["Si", 0.6688, 0.834, 0.9997], ["Si", 0.4953, 0.0004, 1.0], ["Si", 0.6694, 0.3361, 0.9981], ["Si", 0.835, 0.6718, 0.0006], ["Si", 0.8339, 0.1682, 0.9988], ["C", 0.168, 0.668, 0.0143], ["C", 0.3367, 0.0011, 0.0171], ["C", 0.17, 0.1683, 0.0146], ["C", 0.3365, 0.5013, 0.0131], ["C", 0.5004, 0.8344, 0.0125], ["C", 0.5044, 0.3377, 0.0131], ["C", 0.667, 0.6681, 0.0139], ["C", 0.8361, 0.0014, 0.0131], ["C", 0.6658, 0.1676, 0.0125], ["C", 0.8352, 0.5019, 0.0128], ["C", 0.0028, 0.8362, 0.0145], ["C", 0.0028, 0.3343, 0.0129], ["Si", 0.1668, 0.6663, 0.0557], ["Si", 0.3343, 0.0001, 0.0571], ["Si", 0.1666, 0.167, 0.0558], ["Si", 0.3342, 0.5002, 0.0549], ["Si", 0.5, 0.8335, 0.0549], ["Si", 0.5016, 0.3351, 0.0551], ["Si", 0.6662, 0.6667, 0.0553], ["Si", 0.8338, 0.0002, 0.055], ["Si", 0.6663, 0.167, 0.0548], ["Si", 0.8333, 0.4999, 0.0549], ["Si", 0.0, 0.8339, 0.0558], ["Si", 0.0005, 0.3334, 0.0549], ["C", 0.1667, 0.5, 0.0692], ["C", 0.3333, 0.8333, 0.0692], ["C", 0.1667, 1.0, 0.0692], ["C", 0.3333, 0.3333, 0.0692], ["C", 0.5, 0.6667, 0.0692], ["C", 0.5, 0.1667, 0.0692], ["C", 0.6667, 0.5, 0.0692], ["C", 0.8333, 0.8333, 0.0692], ["C", 0.6667, 1.0, 0.0692], ["C", 0.8333, 0.3333, 0.0692], ["C", 0.0, 0.6667, 0.0692], ["C", 0.0, 0.1667, 0.0692], ["Si", 0.1667, 0.5, 0.1109], ["Si", 0.3333, 0.8333, 0.1109], ["Si", 0.1667, 1.0, 0.1109], ["Si", 0.3333, 0.3333, 0.1109], ["Si", 0.5, 0.6667, 0.1109], ["Si", 0.5, 0.1667, 0.1109], ["Si", 0.6667, 0.5, 0.1109], ["Si", 0.8333, 0.8333, 0.1109], ["Si", 0.6667, 1.0, 0.1109], ["Si", 0.8333, 0.3333, 0.1109], ["Si", 0.0, 0.6667, 0.1109], ["Si", 0.0, 0.1667, 0.1109], ["C", 0.1667, 0.6667, 0.1248], ["C", 0.3333, 0.0, 0.1248], ["C", 0.1667, 0.1667, 0.1248], ["C", 0.3333, 0.5, 0.1248], ["C", 0.5, 0.8333, 0.1248], ["C", 0.5, 0.3333, 0.1248], ["C", 0.6667, 0.6667, 0.1248], ["C", 0.8333, 0.0, 0.1248], ["C", 0.6667, 0.1667, 0.1248], ["C", 0.8333, 0.5, 0.1248], ["C", 0.0, 0.8333, 0.1248], ["C", 0.0, 0.3333, 0.1248], ["Si", 0.1667, 0.6667, 0.1663], ["Si", 0.3333, 0.0, 0.1663], ["Si", 0.1667, 0.1667, 0.1663], ["Si", 0.3333, 0.5, 0.1663], ["Si", 0.5, 0.8333, 0.1663], ["Si", 0.5, 0.3333, 0.1663], ["Si", 0.6667, 0.6667, 0.1663], ["Si", 0.8333, 0.0, 0.1663], ["Si", 0.6667, 0.1667, 0.1663], ["Si", 0.8333, 0.5, 0.1663], ["Si", 0.0, 0.8333, 0.1663], ["Si", 0.0, 0.3333, 0.1663], ["C", 1.0, 0.5, 0.1801], ["C", 0.1667, 0.8333, 0.1801], ["C", 0.0, 0.0, 0.1801], ["C", 0.1667, 0.3333, 0.1801], ["C", 0.3333, 0.6667, 0.1801], ["C", 0.3333, 0.1667, 0.1801], ["C", 0.5, 0.5, 0.1801], ["C", 0.6667, 0.8333, 0.1801], ["C", 0.5, 1.0, 0.1801], ["C", 0.6667, 0.3333, 0.1801], ["C", 0.8333, 0.6667, 0.1801], ["C", 0.8333, 0.1667, 0.1801], ["Si", 1.0, 0.5, 0.2218], ["Si", 0.1667, 0.8333, 0.2218], ["Si", 0.0, 0.0, 0.2218], ["Si", 0.1667, 0.3333, 0.2218], ["Si", 0.3333, 0.6667, 0.2218], ["Si", 0.3333, 0.1667, 0.2218], ["Si", 0.5, 0.5, 0.2218], ["Si", 0.6667, 0.8333, 0.2218], ["Si", 0.5, 1.0, 0.2218], ["Si", 0.6667, 0.3333, 0.2218], ["Si", 0.8333, 0.6667, 0.2218], ["Si", 0.8333, 0.1667, 0.2218], ["C", 0.1667, 0.6667, 0.2356], ["C", 0.3333, 0.0, 0.2356], ["C", 0.1667, 0.1667, 0.2356], ["C", 0.3333, 0.5, 0.2356], ["C", 0.5, 0.8333, 0.2356], ["C", 0.5, 0.3333, 0.2356], ["C", 0.6667, 0.6667, 0.2356], ["C", 0.8333, 0.0, 0.2356], ["C", 0.6667, 0.1667, 0.2356], ["C", 0.8333, 0.5, 0.2356], ["C", 0.0, 0.8333, 0.2356], ["C", 0.0, 0.3333, 0.2356], ["H", 0.1667, 0.6667, 0.2592], ["H", 0.3333, 0.0, 0.2592], ["H", 0.1667, 0.1667, 0.2592], ["H", 0.3333, 0.5, 0.2592], ["H", 0.5, 0.8333, 0.2592], ["H", 0.5, 0.3333, 0.2592], ["H", 0.6667, 0.6667, 0.2592], ["H", 0.8333, 0.0, 0.2592], ["H", 0.6667, 0.1667, 0.2592], ["H", 0.8333, 0.5, 0.2592], ["H", 0.0, 0.8333, 0.2592], ["H", 0.0, 0.3333, 0.2592], ["O", 0.7842, 0.5038, 0.9213], ["O", 0.031, 0.1763, 0.909], ["Y", 0.0405, 0.1658, 0.8599], ["Y", 0.3756, 0.3084, 0.7984], ["Y", 0.7066, 0.7422, 0.7454], ["O", 0.0369, 0.7602, 0.7906], ["O", 0.3178, 0.1338, 0.6959], ["Y", 0.2772, 0.7422, 0.8746], ["Y", 0.3497, 0.6338, 0.7998], ["O", 0.3891, 0.9451, 0.8399], ["O", 0.989, 0.4881, 0.6392], ["O", 0.3391, 0.1383, 0.9685], ["B", 0.4595, 0.8793, 0.8274], ["B", 0.8978, 0.7269, 0.784], ["O", 0.961, 0.8213, 0.7171], ["Y", 0.1595, 0.9376, 0.8217], ["O", 0.1342, 0.4035, 0.8628], ["Y", 0.0201, 0.6999, 0.9371], ["O", 0.0678, 0.0232, 0.7504], ["B", 0.072, 0.4789, 0.8492], ["O", 0.5181, 0.5115, 0.9618], ["O", 0.0957, 0.3315, 0.7061], ["O", 0.1725, 0.6042, 0.8339], ["O", 0.0093, 0.0118, 0.6402], ["O", 0.1161, 0.6223, 0.9071], ["Y", 0.2157, 0.1773, 0.9321], ["O", 0.6762, 0.8348, 0.6404], ["O", 0.3983, 0.4921, 0.8232], ["O", 0.2905, 0.0154, 0.9255], ["O", 0.9255, 0.4315, 0.7531], ["O", 0.6936, 0.8522, 0.9055], ["Y", 0.5575, 0.1469, 0.8036], ["O", 0.3361, 0.0827, 0.7937], ["O", 0.4505, 0.9199, 0.8977], ["O", 0.7867, 0.2849, 0.6995], ["O", 0.6704, 0.3354, 0.9619], ["B", 0.0253, 0.8663, 0.8802], ["O", 0.9631, 0.912, 0.8593], ["O", 0.9945, 0.2686, 0.7713], ["B", 0.0295, 0.4086, 0.7652], ["O", 0.6736, 0.7573, 0.7003], ["O", 0.3291, 0.6644, 0.7007], ["O", 0.3699, 0.6069, 0.9049], ["O", 0.3637, 0.4329, 0.6874], ["O", 0.4836, 0.8906, 0.7976], ["O", 0.1346, 0.1343, 0.8185], ["Y", 0.5045, 0.901, 0.7403], ["O", 0.1617, 0.3412, 0.6394], ["Y", 0.8545, 0.8426, 0.6696], ["Y", 0.3929, 0.4714, 0.8706], ["O", 0.1641, 0.835, 0.6415], ["O", 0.6686, 0.833, 0.9632], ["Y", 0.7165, 0.8275, 0.8582], ["O", 0.3211, 0.6573, 0.9634], ["O", 0.3271, 0.1869, 0.6393], ["O", 0.8343, 0.6639, 0.6415], ["O", 0.5977, 0.354, 0.7891], ["O", 0.0163, 0.5139, 0.9636], ["O", 0.3071, 0.2501, 0.8866], ["O", 0.1693, 0.5249, 0.7669], ["Y", 0.4258, 0.1008, 0.8843], ["O", 0.637, 0.5838, 0.877], ["O", 0.1582, 0.8815, 0.8717], ["Y", 0.3068, 0.8568, 0.6773], ["O", 0.6627, 0.326, 0.6419], ["O", 0.848, 0.1613, 0.6396], ["Y", 0.3057, 0.4733, 0.7304], ["Y", 0.4896, 0.339, 0.6719], ["Y", 0.8885, 0.187, 0.7247], ["B", 0.6903, 0.3643, 0.9323], ["Y", 0.1587, 0.1866, 0.6717], ["O", 0.9556, 0.8164, 0.9064], ["O", 0.1941, 0.8659, 0.9674], ["Y", 0.8453, 0.5032, 0.6724], ["O", 0.3492, 0.318, 0.7531], ["O", 0.1845, 0.3293, 0.9635], ["Y", 0.6958, 0.3744, 0.7447], ["O", 0.8252, 0.626, 0.762], ["O", 0.455, 0.9889, 0.9636], ["Y", 0.6677, 0.1273, 0.6638], ["O", 0.0202, 0.015, 0.9637], ["O", 0.4854, 0.7832, 0.8433], ["O", 0.4804, 0.6691, 0.7584], ["O", 0.5394, 0.9595, 0.6955], ["Y", 0.0599, 0.6855, 0.7398], ["O", 0.325, 0.672, 0.6409], ["O", 0.5173, 0.5111, 0.6394], ["Y", 0.6803, 0.6467, 0.9288], ["Y", 0.3152, 0.0929, 0.7419], ["Y", 0.1604, 0.4777, 0.9315], ["Y", 0.7358, 0.4295, 0.8712], ["Y", 0.4965, 0.6684, 0.6698], ["O", 0.8405, 0.6891, 0.965], ["Y", 0.4875, 0.8182, 0.9328], ["O", 0.4715, 0.9889, 0.6396], ["O", 0.2785, 0.8699, 0.7338], ["O", 0.8375, 0.8061, 0.7949], ["Y", 0.9232, 0.0488, 0.7901], ["O", 0.6676, 0.4654, 0.7043], ["O", 0.756, 0.9733, 0.7527], ["B", 0.0029, 0.9619, 0.7242], ["O", 0.0515, 0.6202, 0.6949], ["O", 0.8284, 0.1649, 0.9633], ["O", 0.9698, 0.0373, 0.703], ["O", 0.5617, 0.1317, 0.7526], ["B", 0.3238, 0.0031, 0.9547], ["O", 0.5658, 0.2494, 0.8486], ["O", 0.9317, 0.4418, 0.8535], ["Y", 0.1482, 0.4961, 0.6711], ["O", 0.8308, 0.0436, 0.8355], ["O", 0.6157, 0.2676, 0.9103], ["Y", 0.8571, 0.0223, 0.9358]]}, "structure_after_r2scan": {"lattice_angstrom": [[9.228, 5.328, 0.0], [-9.228, 5.328, 0.0], [0.0, 0.0, 45.416]], "sites_fractional": [["Si", 0.9972, 0.4969, 0.6029], ["Si", 0.1637, 0.8333, 0.6053], ["Si", 0.0013, 0.0017, 0.6033], ["Si", 0.165, 0.3341, 0.603], ["Si", 0.3295, 0.6667, 0.6038], ["Si", 0.3302, 0.169, 0.6033], ["Si", 0.5024, 0.5016, 0.6032], ["Si", 0.6677, 0.8343, 0.6035], ["Si", 0.4902, 0.9959, 0.6033], ["Si", 0.6642, 0.3305, 0.604], ["Si", 0.8324, 0.6659, 0.6041], ["Si", 0.8373, 0.1651, 0.6036], ["C", 0.164, 0.6664, 0.5901], ["C", 0.3283, 0.0004, 0.5897], ["C", 0.165, 0.168, 0.5891], ["C", 0.3337, 0.5013, 0.5902], ["C", 0.4983, 0.8325, 0.5903], ["C", 0.5003, 0.3334, 0.5898], ["C", 0.6677, 0.668, 0.5896], ["C", 0.8336, 0.9988, 0.5894], ["C", 0.6649, 0.1636, 0.591], ["C", 0.8304, 0.4983, 0.5903], ["C", 0.9984, 0.8327, 0.5904], ["C", 0.9991, 0.3329, 0.5889], ["Si", 0.1663, 0.6668, 0.5484], ["Si", 0.3319, 0.9999, 0.5483], ["Si", 0.1661, 0.1667, 0.5479], ["Si", 0.3334, 0.5003, 0.5483], ["Si", 0.4996, 0.8329, 0.5483], ["Si", 0.5002, 0.3332, 0.5482], ["Si", 0.6672, 0.6671, 0.5481], ["Si", 0.8334, 0.9996, 0.548], ["Si", 0.6662, 0.1661, 0.5486], ["Si", 0.8325, 0.4997, 0.5483], ["Si", 0.9997, 0.8331, 0.5485], ["Si", 0.9999, 0.333, 0.5478], ["C", 0.1667, 0.5, 0.5342], ["C", 0.3333, 0.8333, 0.5342], ["C", 0.1667, 1.0, 0.5342], ["C", 0.3333, 0.3333, 0.5342], ["C", 0.5, 0.6667, 0.5342], ["C", 0.5, 0.1667, 0.5342], ["C", 0.6667, 0.5, 0.5342], ["C", 0.8333, 0.8333, 0.5342], ["C", 0.6667, 1.0, 0.5342], ["C", 0.8333, 0.3333, 0.5342], ["C", 0.0, 0.6667, 0.5342], ["C", 0.0, 0.1667, 0.5342], ["Si", 0.1667, 0.5, 0.4925], ["Si", 0.3333, 0.8333, 0.4925], ["Si", 0.1667, 1.0, 0.4925], ["Si", 0.3333, 0.3333, 0.4925], ["Si", 0.5, 0.6667, 0.4925], ["Si", 0.5, 0.1667, 0.4925], ["Si", 0.6667, 0.5, 0.4925], ["Si", 0.8333, 0.8333, 0.4925], ["Si", 0.6667, 1.0, 0.4925], ["Si", 0.8333, 0.3333, 0.4925], ["Si", 0.0, 0.6667, 0.4925], ["Si", 0.0, 0.1667, 0.4925], ["C", 0.1667, 0.6667, 0.4786], ["C", 0.3333, 0.0, 0.4786], ["C", 0.1667, 0.1667, 0.4786], ["C", 0.3333, 0.5, 0.4786], ["C", 0.5, 0.8333, 0.4786], ["C", 0.5, 0.3333, 0.4786], ["C", 0.6667, 0.6667, 0.4786], ["C", 0.8333, 0.0, 0.4786], ["C", 0.6667, 0.1667, 0.4786], ["C", 0.8333, 0.5, 0.4786], ["C", 0.0, 0.8333, 0.4786], ["C", 0.0, 0.3333, 0.4786], ["Si", 0.1667, 0.6667, 0.4371], ["Si", 0.3333, 0.0, 0.4371], ["Si", 0.1667, 0.1667, 0.4371], ["Si", 0.3333, 0.5, 0.4371], ["Si", 0.5, 0.8333, 0.4371], ["Si", 0.5, 0.3333, 0.4371], ["Si", 0.6667, 0.6667, 0.4371], ["Si", 0.8333, 0.0, 0.4371], ["Si", 0.6667, 0.1667, 0.4371], ["Si", 0.8333, 0.5, 0.4371], ["Si", 0.0, 0.8333, 0.4371], ["Si", 0.0, 0.3333, 0.4371], ["C", 1.0, 0.5, 0.4233], ["C", 0.1667, 0.8333, 0.4233], ["C", 0.0, 0.0, 0.4233], ["C", 0.1667, 0.3333, 0.4233], ["C", 0.3333, 0.6667, 0.4233], ["C", 0.3333, 0.1667, 0.4233], ["C", 0.5, 0.5, 0.4233], ["C", 0.6667, 0.8333, 0.4233], ["C", 0.5, 1.0, 0.4233], ["C", 0.6667, 0.3333, 0.4233], ["C", 0.8333, 0.6667, 0.4233], ["C", 0.8333, 0.1667, 0.4233], ["Si", 1.0, 0.5, 0.3816], ["Si", 0.1667, 0.8333, 0.3816], ["Si", 0.0, 0.0, 0.3816], ["Si", 0.1667, 0.3333, 0.3816], ["Si", 0.3333, 0.6667, 0.3816], ["Si", 0.3333, 0.1667, 0.3816], ["Si", 0.5, 0.5, 0.3816], ["Si", 0.6667, 0.8333, 0.3816], ["Si", 0.5, 1.0, 0.3816], ["Si", 0.6667, 0.3333, 0.3816], ["Si", 0.8333, 0.6667, 0.3816], ["Si", 0.8333, 0.1667, 0.3816], ["C", 0.1667, 0.6667, 0.3678], ["C", 0.3333, 0.0, 0.3678], ["C", 0.1667, 0.1667, 0.3678], ["C", 0.3333, 0.5, 0.3678], ["C", 0.5, 0.8333, 0.3678], ["C", 0.5, 0.3333, 0.3678], ["C", 0.6667, 0.6667, 0.3678], ["C", 0.8333, 0.0, 0.3678], ["C", 0.6667, 0.1667, 0.3678], ["C", 0.8333, 0.5, 0.3678], ["C", 0.0, 0.8333, 0.3678], ["C", 0.0, 0.3333, 0.3678], ["H", 0.1667, 0.6667, 0.3442], ["H", 0.3333, 0.0, 0.3442], ["H", 0.1667, 0.1667, 0.3442], ["H", 0.3333, 0.5, 0.3442], ["H", 0.5, 0.8333, 0.3442], ["H", 0.5, 0.3333, 0.3442], ["H", 0.6667, 0.6667, 0.3442], ["H", 0.8333, 0.0, 0.3442], ["H", 0.6667, 0.1667, 0.3442], ["H", 0.8333, 0.5, 0.3442], ["H", 0.0, 0.8333, 0.3442], ["H", 0.0, 0.3333, 0.3442], ["Si", 0.0018, 0.5007, 0.9995], ["Si", 0.1711, 0.8372, 0.0033], ["Si", 0.0046, 0.0014, 0.9996], ["Si", 0.1704, 0.3314, 0.9993], ["Si", 0.3305, 0.6636, 0.9995], ["Si", 0.3363, 0.1645, 0.0033], ["Si", 0.5023, 0.5017, 0.9974], ["Si", 0.6676, 0.8326, 0.9996], ["Si", 0.4946, 0.9993, 0.9998], ["Si", 0.6676, 0.334, 0.9979], ["Si", 0.8335, 0.6698, 0.0003], ["Si", 0.8329, 0.1676, 0.9985], ["C", 0.1671, 0.6669, 0.0142], ["C", 0.3357, 0.0001, 0.0168], ["C", 0.1689, 0.1667, 0.0143], ["C", 0.3352, 0.4997, 0.0129], ["C", 0.4995, 0.8334, 0.0124], ["C", 0.503, 0.3359, 0.0128], ["C", 0.6662, 0.6668, 0.0136], ["C", 0.8351, 0.0006, 0.0128], ["C", 0.665, 0.1665, 0.0122], ["C", 0.8335, 0.5002, 0.0126], ["C", 0.0014, 0.8344, 0.0142], ["C", 0.0019, 0.3332, 0.0127], ["Si", 0.1666, 0.6662, 0.0556], ["Si", 0.3341, 0.9999, 0.0569], ["Si", 0.1665, 0.1667, 0.0557], ["Si", 0.3339, 0.4999, 0.0548], ["Si", 0.4998, 0.8333, 0.0549], ["Si", 0.5012, 0.3347, 0.055], ["Si", 0.666, 0.6663, 0.0552], ["Si", 0.8337, 1.0, 0.0549], ["Si", 0.666, 0.1666, 0.0547], ["Si", 0.833, 0.4996, 0.0548], ["Si", 0.9998, 0.8336, 0.0557], ["Si", 0.0004, 0.3332, 0.0548], ["C", 0.1667, 0.5, 0.0692], ["C", 0.3333, 0.8333, 0.0692], ["C", 0.1667, 1.0, 0.0692], ["C", 0.3333, 0.3333, 0.0692], ["C", 0.5, 0.6667, 0.0692], ["C", 0.5, 0.1667, 0.0692], ["C", 0.6667, 0.5, 0.0692], ["C", 0.8333, 0.8333, 0.0692], ["C", 0.6667, 1.0, 0.0692], ["C", 0.8333, 0.3333, 0.0692], ["C", 0.0, 0.6667, 0.0692], ["C", 0.0, 0.1667, 0.0692], ["Si", 0.1667, 0.5, 0.1109], ["Si", 0.3333, 0.8333, 0.1109], ["Si", 0.1667, 1.0, 0.1109], ["Si", 0.3333, 0.3333, 0.1109], ["Si", 0.5, 0.6667, 0.1109], ["Si", 0.5, 0.1667, 0.1109], ["Si", 0.6667, 0.5, 0.1109], ["Si", 0.8333, 0.8333, 0.1109], ["Si", 0.6667, 1.0, 0.1109], ["Si", 0.8333, 0.3333, 0.1109], ["Si", 0.0, 0.6667, 0.1109], ["Si", 0.0, 0.1667, 0.1109], ["C", 0.1667, 0.6667, 0.1248], ["C", 0.3333, 0.0, 0.1248], ["C", 0.1667, 0.1667, 0.1248], ["C", 0.3333, 0.5, 0.1248], ["C", 0.5, 0.8333, 0.1248], ["C", 0.5, 0.3333, 0.1248], ["C", 0.6667, 0.6667, 0.1248], ["C", 0.8333, 0.0, 0.1248], ["C", 0.6667, 0.1667, 0.1248], ["C", 0.8333, 0.5, 0.1248], ["C", 0.0, 0.8333, 0.1248], ["C", 0.0, 0.3333, 0.1248], ["Si", 0.1667, 0.6667, 0.1663], ["Si", 0.3333, 0.0, 0.1663], ["Si", 0.1667, 0.1667, 0.1663], ["Si", 0.3333, 0.5, 0.1663], ["Si", 0.5, 0.8333, 0.1663], ["Si", 0.5, 0.3333, 0.1663], ["Si", 0.6667, 0.6667, 0.1663], ["Si", 0.8333, 0.0, 0.1663], ["Si", 0.6667, 0.1667, 0.1663], ["Si", 0.8333, 0.5, 0.1663], ["Si", 0.0, 0.8333, 0.1663], ["Si", 0.0, 0.3333, 0.1663], ["C", 1.0, 0.5, 0.1801], ["C", 0.1667, 0.8333, 0.1801], ["C", 0.0, 0.0, 0.1801], ["C", 0.1667, 0.3333, 0.1801], ["C", 0.3333, 0.6667, 0.1801], ["C", 0.3333, 0.1667, 0.1801], ["C", 0.5, 0.5, 0.1801], ["C", 0.6667, 0.8333, 0.1801], ["C", 0.5, 1.0, 0.1801], ["C", 0.6667, 0.3333, 0.1801], ["C", 0.8333, 0.6667, 0.1801], ["C", 0.8333, 0.1667, 0.1801], ["Si", 1.0, 0.5, 0.2218], ["Si", 0.1667, 0.8333, 0.2218], ["Si", 0.0, 0.0, 0.2218], ["Si", 0.1667, 0.3333, 0.2218], ["Si", 0.3333, 0.6667, 0.2218], ["Si", 0.3333, 0.1667, 0.2218], ["Si", 0.5, 0.5, 0.2218], ["Si", 0.6667, 0.8333, 0.2218], ["Si", 0.5, 1.0, 0.2218], ["Si", 0.6667, 0.3333, 0.2218], ["Si", 0.8333, 0.6667, 0.2218], ["Si", 0.8333, 0.1667, 0.2218], ["C", 0.1667, 0.6667, 0.2356], ["C", 0.3333, 0.0, 0.2356], ["C", 0.1667, 0.1667, 0.2356], ["C", 0.3333, 0.5, 0.2356], ["C", 0.5, 0.8333, 0.2356], ["C", 0.5, 0.3333, 0.2356], ["C", 0.6667, 0.6667, 0.2356], ["C", 0.8333, 0.0, 0.2356], ["C", 0.6667, 0.1667, 0.2356], ["C", 0.8333, 0.5, 0.2356], ["C", 0.0, 0.8333, 0.2356], ["C", 0.0, 0.3333, 0.2356], ["H", 0.1667, 0.6667, 0.2592], ["H", 0.3333, 0.0, 0.2592], ["H", 0.1667, 0.1667, 0.2592], ["H", 0.3333, 0.5, 0.2592], ["H", 0.5, 0.8333, 0.2592], ["H", 0.5, 0.3333, 0.2592], ["H", 0.6667, 0.6667, 0.2592], ["H", 0.8333, 0.0, 0.2592], ["H", 0.6667, 0.1667, 0.2592], ["H", 0.8333, 0.5, 0.2592], ["H", 0.0, 0.8333, 0.2592], ["H", 0.0, 0.3333, 0.2592], ["O", 0.7794, 0.4972, 0.9208], ["O", 0.0252, 0.159, 0.9074], ["Y", 0.0341, 0.1556, 0.859], ["Y", 0.3779, 0.3016, 0.7984], ["Y", 0.7065, 0.7347, 0.7448], ["O", 0.0403, 0.7548, 0.7888], ["O", 0.3194, 0.131, 0.6957], ["Y", 0.2745, 0.7357, 0.8745], ["Y", 0.3481, 0.6265, 0.7995], ["O", 0.3893, 0.9404, 0.8396], ["O", 0.9891, 0.4861, 0.6388], ["O", 0.3366, 0.1351, 0.9678], ["B", 0.4569, 0.8725, 0.827], ["B", 0.9003, 0.7195, 0.7825], ["O", 0.9607, 0.8168, 0.7159], ["Y", 0.1576, 0.9292, 0.821], ["O", 0.1266, 0.3926, 0.8608], ["Y", 0.018, 0.6969, 0.9372], ["O", 0.0662, 0.0185, 0.7495], ["B", 0.0678, 0.4728, 0.8482], ["O", 0.5145, 0.5099, 0.9613], ["O", 0.0943, 0.3266, 0.7058], ["O", 0.1708, 0.5992, 0.8335], ["O", 0.0074, 0.0084, 0.6397], ["O", 0.1139, 0.6189, 0.907], ["Y", 0.2103, 0.1694, 0.932], ["O", 0.6737, 0.8327, 0.64], ["O", 0.3936, 0.4829, 0.8229], ["O", 0.2877, 0.0088, 0.925], ["O", 0.9244, 0.421, 0.7518], ["O", 0.6909, 0.847, 0.9056], ["Y", 0.5564, 0.1387, 0.8029], ["O", 0.3349, 0.0752, 0.7931], ["O", 0.4498, 0.9143, 0.897], ["O", 0.785, 0.2801, 0.6992], ["O", 0.6662, 0.3303, 0.9615], ["B", 0.019, 0.8534, 0.8788], ["O", 0.9568, 0.8979, 0.8574], ["O", 0.9929, 0.2613, 0.7716], ["B", 0.0281, 0.4009, 0.7651], ["O", 0.6705, 0.752, 0.7002], ["O", 0.328, 0.6588, 0.7008], ["O", 0.3657, 0.6031, 0.904], ["O", 0.3604, 0.4282, 0.6866], ["O", 0.477, 0.8815, 0.797], ["O", 0.1331, 0.1257, 0.818], ["Y", 0.5014, 0.8901, 0.739], ["O", 0.1607, 0.3373, 0.639], ["Y", 0.8508, 0.8408, 0.6687], ["Y", 0.3876, 0.4638, 0.8704], ["O", 0.1628, 0.8321, 0.641], ["O", 0.6666, 0.8307, 0.9629], ["Y", 0.7118, 0.8195, 0.859], ["O", 0.3198, 0.6559, 0.9633], ["O", 0.3265, 0.1855, 0.6389], ["O", 0.833, 0.663, 0.641], ["O", 0.5975, 0.3448, 0.788], ["O", 0.0141, 0.5123, 0.9635], ["O", 0.3078, 0.245, 0.8866], ["O", 0.1678, 0.5175, 0.7664], ["Y", 0.4246, 0.0959, 0.8842], ["O", 0.6317, 0.5778, 0.8761], ["O", 0.1543, 0.873, 0.8706], ["Y", 0.3057, 0.8534, 0.6762], ["O", 0.6623, 0.3244, 0.6414], ["O", 0.8459, 0.1597, 0.6393], ["Y", 0.3057, 0.4675, 0.7299], ["Y", 0.4889, 0.3365, 0.6713], ["Y", 0.8874, 0.183, 0.7246], ["B", 0.6881, 0.3578, 0.9321], ["Y", 0.1586, 0.182, 0.6709], ["O", 0.9467, 0.7986, 0.9044], ["O", 0.1925, 0.8628, 0.967], ["Y", 0.8451, 0.5023, 0.6714], ["O", 0.3507, 0.3128, 0.7531], ["O", 0.1808, 0.3243, 0.963], ["Y", 0.6949, 0.3661, 0.7436], ["O", 0.827, 0.618, 0.7606], ["O", 0.4534, 0.9859, 0.9631], ["Y", 0.6663, 0.1242, 0.6634], ["O", 0.0163, 0.0098, 0.9632], ["O", 0.4834, 0.776, 0.8425], ["O", 0.4791, 0.6628, 0.7578], ["O", 0.5388, 0.9522, 0.6945], ["Y", 0.061, 0.6781, 0.7388], ["O", 0.3233, 0.6681, 0.6406], ["O", 0.5162, 0.5089, 0.639], ["Y", 0.6786, 0.6427, 0.9291], ["Y", 0.3135, 0.0855, 0.7417], ["Y", 0.1622, 0.4802, 0.933], ["Y", 0.7324, 0.4249, 0.8709], ["Y", 0.4948, 0.6647, 0.6693], ["O", 0.8383, 0.6858, 0.9645], ["Y", 0.4855, 0.8159, 0.9331], ["O", 0.471, 0.9876, 0.6392], ["O", 0.277, 0.8646, 0.7324], ["O", 0.8401, 0.7989, 0.7932], ["Y", 0.922, 0.0401, 0.7895], ["O", 0.6674, 0.4617, 0.7037], ["O", 0.7553, 0.9663, 0.752], ["B", 0.001, 0.9568, 0.7233], ["O", 0.0509, 0.6158, 0.6941], ["O", 0.828, 0.1652, 0.9629], ["O", 0.9677, 0.033, 0.7023], ["O", 0.5592, 0.1225, 0.7518], ["B", 0.3215, 0.9992, 0.9545], ["O", 0.5613, 0.2456, 0.8479], ["O", 0.9279, 0.4385, 0.8524], ["Y", 0.1466, 0.4911, 0.6706], ["O", 0.8267, 0.0342, 0.8346], ["O", 0.6184, 0.2594, 0.9098], ["Y", 0.8532, 0.02, 0.9361]]}, "definitions": "The barrier for holes is the channel's valence edge less the insulator's, and that for electrons is the insulator's conduction edge less the channel's. By our own rule, the glass's valence edge passes over one filled level for every 20 anions, which in oxides usually puts it 0.2 to 0.7 eV under the highest, and with nitrogen can put it further. Its conduction edge passes over up to as many empty levels that are spread over fewer than ten atoms.", "run_times": ["r²SCAN and HSE06 on the channel's crystal (8 atoms): 8 s on 16 vCPUs (Intel Xeon).", "melt, quench and vibrations of the glass with PET-MAD, 6 runs (100 atoms): 907 to 968 s each on 4 vCPUs (Intel Xeon).", "r²SCAN relaxation of the glass in the DFT code, 6 runs (100 atoms): 92 to 464 s each on 16 vCPUs (AMD EPYC, Intel Xeon).", "levels of the glass in the DFT code, once with HSE06 and twice with dielectric-dependent PBE0, 6 runs (100 atoms): 196 to 310 s each on 16 vCPUs (AMD EPYC, Intel Xeon).", "melt and quench of the insulator on the channel with PET-MAD, 10 runs (280 atoms): 703 to 1,833 s each on 16 vCPUs (AMD EPYC).", "r²SCAN relaxation of the stack in the DFT code, 10 runs (376 atoms): 178 to 495 s each on 16 vCPUs (AMD EPYC, Intel Xeon)."]}